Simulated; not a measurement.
{"step": "Ni(CH3CH(CH2)CH3)Cl* → Ni(CH3C(CH2)CH3)Cl* + H*", "abbreviations": {"CH3CH(CH2)CH3": "isobutyl, C4H9"}, "face": "Ni₂Al₃(10-11)", "about": "Part of a network of reactions for the thermal atomic layer deposition of Ni2Al3 on itself. The slab was cut from the crystal at rev-vdW-DF2's lattice (a = 4.023, c = 4.895 Å), and is 8.5 Å thick, with its lowest 56% of atoms held and Al outermost. In rev-vdW-DF2 it had the lowest surface energy of 27 endings of 9 low-index faces that aren't polar, each in its smallest cell, at chemical potentials midway between those of the film's equilibria with its two neighbouring solids. In rev-vdW-DF2's tests of this slab with Cl, CO and an adatom, a finer k-mesh than the energies' moved an energy of adsorption by up to 0.01 eV (0.9%), a wider cell (where the site was the same) by 0.01 eV (0.9%), and more held layers by 0.04 eV (2.9%), where the percentages are of those energies' mean size.", "method": "Plane-wave PAW DFT in our DFT code. rev-vdW-DF2 made the structures and vibrations, from starts that learned potentials proposed, and r²SCAN+rVV10, optB88-vdW and RPBE are single points on those structures. optB88-vdW is close kin to rev-vdW-DF2, so their agreement shows little, and RPBE has no dispersion, so it binds large fragments too weakly. A star marks what is adsorbed. Each fragment is alone in its cell on a clean face, where a film that grows is crowded and rough. Energies are electronic, with no zero-point energy unless they say so. The slab is Al60Ni30, with its lowest 50 atoms held, in a cell of 1.21 nm² by 27.5 Å, with a dipole correction. Its k-mesh is 2×2 shifted for structures and 3×3 for energies, which are extrapolated from a Gaussian smearing of 0.2 eV. Each energy had a search for lower electronic states. rev-vdW-DF2's also tested for a magnet, and the other methods have spin only where it found one. Wavenumbers are with the slab held still, so by the reduced mass the stretch of a bond to one of its atoms is too low, by up to about half where that atom is much the lighter. Reactants and products are each at their lowest found, and apart, from runs that aren't among those timed here. Atoms count as bonded within 1.22 times the sum of their covalent radii plus 0.1 Å, and hollows of different stacking aren't told apart.", "search": "The learned potential PET-MAD began 18 scans and 40 guesses with the bonds half made, and refined the lowest, which it also tried at 24 other places. Another learned potential climbed from 32 copies of the lowest tops. DFT tried 2 of the lowest paths, and a lower one may exist. Moves between sites and conformers are taken to be faster than the step. One calculator jumped between all these structures, which is the likely cause of any warning on its trajectory's energy.", "known_errors": ["Against 15 barriers of small molecules on Ru, Rh, Ir and NiAl, derived from measurements (three are those of functionals that match molecular beams, one of them RPBE), the mean absolute error was 0.41 eV (46% of the mean size) in rev-vdW-DF2, 0.50 (55%) in r²SCAN+rVV10, 0.35 (39%) in optB88-vdW and 0.16 (18%) in RPBE. On average rev-vdW-DF2 put the 7 from the gas 0.56 eV (77%) too low, the 5 splittings on the surface 0.29 eV (31%) too low and the 3 recombinations 0.28 eV (22%) too high. In rev-vdW-DF2, 29 differences between them of over 0.2 eV (0.87 on average) were 58% off, and 86% had the right sign. So rev-vdW-DF2 missed our pass mark (0.2 eV and 25%, with differences under 50% off and 85% right in sign). RPBE met it. Trends between faces are barely tested. No measured case had a halogen, a precursor or a large ligand, or was on Mo or a silicide.", "In all 26 whole reactions that were checked against tabulated enthalpies (of metal halides, carbonyls and RuO₄), all four methods put the way from the gaseous precursor to the film too far uphill, by a mean 1.6 to 1.9 eV a molecule (47% to 57% of the mean size). Their spread doesn't show this error, and how it's shared among the steps is unknown.", "A random 162 steps were searched again on PET-MAD alone, about three times as hard and from another seed. In rev-vdW-DF2 its top was over 0.1 eV lower (about 14% of a typical barrier) in 24, and that much higher in 11. Only 10 of the lower ones were converged saddles that lead to the products, and those were at most 0.5 eV lower.", "As a test of the program alone, VASP made r²SCAN+rVV10 single points on the same structures for 1099 steps of smaller fragments without spin. Its barriers differed from our DFT code's by a mean 0.004 eV (0.6% of their mean size), and by at most 0.03."], "outcome": "The top is a saddle that was converged on DFT's forces, with a negative curvature along its mode. DFT relaxations from its two sides gave the structures before and after it. Those could stop at 0.05 eV/Å, so either may be a shelf and no true minimum.", "top_above_the_reactants_eV": {"rev-vdW-DF2": 0.3, "r²SCAN+rVV10": 0.24, "optB88-vdW": 0.35, "RPBE": 0.38, "range": "0.14 eV, 44% of their mean size (0.11 eV without RPBE)"}, "reaction_energy_eV": {"rev-vdW-DF2": -0.11, "r²SCAN+rVV10": -0.15, "optB88-vdW": -0.11, "RPBE": -0.13, "range": "0.04 eV, 32% of their mean size (0.04 eV without RPBE)", "signs": "agree"}, "rates": {"about": "By transition-state theory, at kT/h over the highest in free energy of the top and the two sides, with no tunnelling, diffusion or count of equivalent paths. Where two fragments meet, a constant is per site, and is to be multiplied by both coverages. The adsorbate's atoms vibrate harmonically on a rigid slab, with imaginary modes and those under 50 cm⁻¹ raised to that, which understates the entropy of what is loosely bound.", "°C": [200, 300, 400], "forward": {"rev-vdW-DF2_zero_point_change_to_the_top_eV": -0.08, "rev-vdW-DF2_prefactor_over_the_top_at_300_°C_per_s": "3.3e+12", "log10_rate_constant_per_s": {"rev-vdW-DF2": [10.1, 10.6, 10.9], "r²SCAN+rVV10": [10.8, 11.1, 11.3], "optB88-vdW": [9.6, 10.1, 10.5], "RPBE": [9.2, 9.9, 10.3], "range": [1.6, 1.2, 1.0], "range_without_RPBE": [1.2, 1.0, 0.8]}}, "backward": {"rev-vdW-DF2_zero_point_change_to_the_top_eV": 0.01, "rev-vdW-DF2_prefactor_over_the_top_at_300_°C_per_s": "4.1e+12", "log10_rate_constant_per_s": {"rev-vdW-DF2": [8.1, 8.9, 9.5], "r²SCAN+rVV10": [8.4, 9.1, 9.6], "optB88-vdW": [7.5, 8.4, 9.1], "RPBE": [7.1, 8.0, 8.7], "range": [1.3, 1.1, 0.9], "range_without_RPBE": [0.9, 0.7, 0.5]}}}, "in_rev-vdW-DF2": {"apart": {"Ni(CH3CH(CH2)CH3)Cl*": "Ni to 4 Al; C to 1 Al; Cl to 1 Al", "Ni(CH3C(CH2)CH3)Cl*": "Ni to 4 Al; C to 1 Al; Cl to 1 Al", "H*": "H to 1 Al"}, "along_the_path": {"before": {"eV_against_the_top_on_the_structures_mesh": -0.19, "parting_C5–H6_Å": 1.18, "bonded": "Ni to 4 Al; C to 1 Al; Cl to 1 Al"}, "top": {"eV_against_the_top_on_the_structures_mesh": 0.0, "parting_C5–H6_Å": 1.52, "bonded": "Ni to 4 Al; Cl to 1 Al"}, "after": {"eV_against_the_top_on_the_structures_mesh": -0.44, "parting_C5–H6_Å": 2.5, "bonded": "Ni to 4 Al; H to 1 Al; Cl to 1 Al"}}, "at_the_top": {"bonds_to_the_slab_Å": {"Ni1–Al(s)": [2.34, 2.4, 2.41, 2.44], "Cl15–Al(s)": [2.26]}, "own_bonds_Å": {"Ni1–C2": 2.0, "Ni1–C5": 2.12, "C2–C5": 1.45, "Ni1–H6": 1.56, "C5–C7": 1.52, "C5–C11": 1.52, "Ni1–Cl15": 2.65}, "bader_charge_e": -2.52, "bader_charges_e": {"Ni1": -1.44, "C2": -0.18, "C5": -0.05, "C7": 0.04, "C11": 0.03, "Cl15": -0.79}, "work_function_eV": {"clean": 3.87, "with_it": 3.88}, "largest_move_of_a_slab_atom_Å": 0.2, "wavenumbers_cm-1": "762i 32 56 64 84 106 135 166 175 214 228 245 253 300 385 398 439 520 717 795 806 875 926 947 1003 1016 1078 1225 1282 1349 1365 1416 1424 1427 1447 1448 1794 2914 2932 2974 2984 2989 2999 3043 3079", "structure_Å": "Ni1 0.00 0.00 1.51; C2 -0.40 1.23 3.04; H3 -0.36 2.30 2.81; H4 -1.31 0.91 3.55; C5 0.84 0.56 3.38; H6 1.30 -0.39 2.28; C7 0.82 -0.45 4.51; H8 1.70 -1.11 4.49; H9 -0.08 -1.08 4.47; H10 0.82 0.09 5.47; C11 2.10 1.42 3.38; H12 2.09 2.17 2.58; H13 3.02 0.82 3.27; H14 2.17 1.96 4.34; Cl15 -1.42 -2.08 2.33; Al(s) 1.60 -1.09 0.09; Al(s) -1.72 0.92 0.10; Al(s) 0.88 1.53 -0.03; Al(s) -1.04 -1.72 0.13"}}, "run_times": ["a search for a fragment's poses with the learned potential PET-MAD (105 atoms): 1,490 s on 16 vCPUs (Intel Xeon).", "a search for a step's saddles with the learned potential PET-MAD (105 atoms): 1,493 s on 16 vCPUs (AMD EPYC).", "rev-vdW-DF2 search for a saddle and its ends in our DFT code, with the learned potential PET-MAD choosing the steps (105 atoms): 1,655 s on 16 vCPUs (Intel Xeon).", "rev-vdW-DF2 relaxation of a slab in our DFT code (90 atoms): 31 s on 16 vCPUs (AMD EPYC).", "rev-vdW-DF2 single point on a slab in our DFT code, with a search for lower electronic states, 3 runs (90 to 105 atoms): 22 to 704 s each on 16 vCPUs (AMD EPYC, Intel Xeon).", "r²SCAN+rVV10 single point on a slab in our DFT code, with a search for lower electronic states, 2 runs (90 to 105 atoms): 209 to 221 s each on 16 vCPUs (AMD EPYC, Intel Xeon).", "optB88-vdW single point on a slab in our DFT code, with a search for lower electronic states, 2 runs (90 to 105 atoms): 88 to 123 s each on 16 vCPUs (Intel Xeon).", "RPBE single point on a slab in our DFT code, with a search for lower electronic states, 2 runs (90 to 105 atoms): 142 to 205 s each on 16 vCPUs (Intel Xeon).", "searches for saddles and their ends with a learned potential, and not DFT (105 atoms): 8 s on one shared H100.", "rev-vdW-DF2 force constants of an adsorbate by finite differences in our DFT code, 3 runs (105 atoms): 490 to 840 s each on 16 vCPUs (AMD EPYC, Intel Xeon)."]}